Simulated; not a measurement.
{"material": "amorphous SiO₂/largely crystalline HfO₂ with an oxide layer of 75% W and 25% Lu", "family": "dipole layers between amorphous silica and largely crystalline hafnia", "design": {"dopant": "Lu", "codopant": "W", "share": 75}, "added_cations_1e14_per_cm2": {"Lu": 1.81, "W": 5.44}, "method": "Learned potentials made this structure. NEP89 quenched the two films, and PET-MAD relaxed them, and then, with every mass set to 25 u, melted the middle of the stack at 5000 K, held it at 3200 K for 4.5 ps, cooled it to 1400 K in 9 ps and then to 100 K, and relaxed it. r²SCAN at 500 eV (PAW, Γ point, dipole correction) then relaxed it for up to 12 steps, towards 0.12 eV/Å. Atoms tagged 0 stayed where the potentials put them, and those tagged 2 moved as one body. The undoped stacks' and crystalline oxides' values were calculated beforehand in the DFT code, with the same PAW files. A threshold shift is the vacuum step of a blank, which is the same stack with a layer of HfO₂, less this stack's.", "check_against_measurements": "This method missed its check: for six elements, differences between mean shifts were 0.32 V off, where 0.25 was allowed and predicting no change gives 0.44. That supports a large change's direction, and not its size. The other quantities are unchecked. No measured shift was compared for Lu. No measured shift was compared for W.", "limits": "There is no silicon channel, gate metal or fixed charge, and the layer was put at the interface by hand. The potentials have no explicit long-range electrostatics. PET-MAD's energies favour large dipoles more than r²SCAN's do, so it probably exaggerates differences between layers. The slab's free faces can set its gap. The melt's height is fixed by an assumed volume for each oxide, which the added thickness mostly repeats.", "note": "This is one small glass. Its step scatters from glass to glass by 0.6 to 1.2 V, depending on the layer, so only the mean of many is a prediction. A state's shares are as the DFT code divides it among the atoms, and another division would give other shares.", "zero_of_the_shifts": "The blank only adds HfO₂ to HfO₂, which should shift nothing, yet its vacuum step lies 0.26 ± 0.05 V from that of the stack with no layer, for an unknown cause. So the zero of these shifts is unsure by about that much, and those from the blank were mostly more negative than the measured ones. This layer's mean shift is negative from the blank and positive from the stack with no layer, so the calculation doesn't show which way it moves a threshold.", "threshold_shift_of_all_cells_V": {"mean": -0.038, "standard_error": 0.074, "cells": 126, "mean_from_the_stack_with_no_layer": 0.243}, "r2SCAN": {"vacuum_step_hafnia_less_silica_eV": -1.939, "slab_gap_eV": 3.212, "highest_filled_state_shares": {"O": 0.94, "Si": 0.0, "Hf": 0.04, "W": 0.0, "Lu": 0.01}, "lowest_empty_state_shares": {"O": 0.38, "Si": 0.01, "Hf": 0.04, "W": 0.58, "Lu": 0.0}, "threshold_shift_V": 0.258, "largest_force_left_eV_per_angstrom": 0.098, "dopants": {"Lu": {"effective_coordination_number": 5.36, "oxygen_bond_angstrom": 2.209, "share_of_its_oxygens_on_Si": 0.08, "share_of_its_oxygens_on_Hf": 0.75}, "W": {"effective_coordination_number": 4.58, "oxygen_bond_angstrom": 1.841, "share_of_its_oxygens_on_Si": 0.16, "share_of_its_oxygens_on_Hf": 0.44}}, "Si_O_Si_bridges": 45, "oxygens_on_one_Si": 6, "O_O_bonds": 0}, "structure_from_the_learned_potentials": {"cell_angstrom": [10.5, 10.5, 31.0], "elements": "O O Si O O Si O Si Si O O O Si O O O O O O O O O O Si O O O O O Si Si O Si Si O O O O Si O O O O Si Si O Si Si Si O O Si Si O Si O O O Si O O O Si O Si O O Si O O O Si O O Hf O O O Hf O Hf O O O O O O Hf O O Hf O O O O O Hf O Hf O Hf O Hf O Hf Hf O Hf Hf Hf O Hf O O Hf O O Hf O Hf O Hf O O O O O O O O Hf Hf O Hf O O O O Hf O Hf O O O O O O O W O O O O O O O W Lu O O O W Lu O O O W O W W O O O", "tags": "10111001000001111011110001100110010111100010001010000010110100100001101012122121121112211211112112221122221222212121212211221221111211122221121211111111111111111111111111111", "positions_angstrom": [[7.739, 7.583, 14.041], [4.267, 9.809, 9.072], [2.031, 1.136, 12.021], [9.506, 3.382, 14.219], [2.715, 2.421, 12.72], [1.011, 0.326, 7.025], [6.202, 9.382, 7.151], [6.062, 10.252, 11.822], [4.406, 6.244, 7.493], [1.91, 1.123, 5.923], [3.037, 5.492, 7.884], [6.726, 3.792, 5.464], [10.164, 8.204, 6.912], [1.097, 6.441, 10.267], [7.126, 9.015, 11.664], [2.366, 10.261, 12.863], [8.346, 1.786, 11.892], [7.624, 4.59, 7.882], [2.396, 8.922, 10.625], [2.904, 0.245, 21.585], [9.389, 10.186, 13.375], [2.651, 0.983, 10.514], [8.337, 10.475, 8.142], [10.288, 6.881, 9.453], [7.386, 8.302, 9.19], [1.959, 4.035, 9.652], [9.246, 9.982, 10.75], [5.408, 3.419, 7.745], [9.9, 5.67, 8.447], [3.125, 9.037, 12.094], [6.473, 6.492, 14.179], [10.489, 1.35, 7.73], [3.357, 1.663, 6.45], [2.0, 5.211, 10.774], [8.288, 2.269, 6.81], [1.439, 4.615, 12.185], [3.525, 5.762, 11.064], [1.863, 3.687, 14.829], [8.263, 8.656, 10.554], [9.252, 4.658, 5.96], [2.946, 2.609, 7.731], [0.332, 9.541, 6.299], [3.175, 7.618, 12.862], [2.288, 4.052, 8.059], [7.985, 3.82, 6.492], [8.599, 2.178, 9.446], [7.411, 2.158, 10.565], [4.647, 9.438, 7.531], [2.768, 10.14, 9.604], [0.233, 6.815, 6.277], [1.908, 10.267, 8.249], [6.268, 4.406, 8.735], [8.918, 1.454, 8.048], [4.84, 5.424, 6.127], [2.371, 3.899, 13.33], [10.433, 8.205, 8.526], [9.865, 8.146, 16.02], [6.587, 3.566, 10.154], [7.622, 9.087, 7.805], [9.194, 7.317, 10.615], [4.16, 0.255, 6.678], [5.475, 5.844, 8.702], [9.469, 0.57, 11.975], [4.175, 7.852, 7.284], [10.364, 5.351, 6.915], [8.543, 8.26, 6.752], [1.026, 4.237, 7.058], [3.997, 6.226, 12.565], [5.57, 6.542, 12.822], [4.233, 2.712, 5.534], [6.316, 0.926, 10.677], [5.255, 3.833, 6.149], [6.869, 4.74, 17.219], [6.662, 0.745, 25.476], [6.675, 2.628, 21.259], [6.666, 4.244, 25.486], [1.411, 0.743, 25.477], [7.989, 1.173, 21.692], [2.707, 9.485, 25.108], [8.694, 2.537, 19.559], [6.974, 6.207, 21.472], [9.432, 2.493, 23.717], [5.199, 0.969, 21.861], [4.18, 9.585, 19.2], [3.846, 4.175, 17.661], [9.104, 7.745, 25.529], [6.71, 5.991, 23.524], [2.681, 7.982, 18.848], [2.814, 4.97, 20.708], [6.707, 9.495, 23.519], [1.231, 6.021, 21.242], [1.492, 9.989, 19.258], [7.75, 4.273, 21.568], [1.427, 2.192, 20.648], [6.712, 2.501, 23.522], [0.899, 6.937, 19.312], [4.424, 4.581, 19.526], [1.459, 5.989, 23.524], [2.709, 2.489, 25.11], [6.663, 7.746, 25.478], [8.37, 9.698, 21.75], [2.839, 8.175, 20.905], [7.959, 9.491, 25.103], [4.179, 9.487, 23.717], [0.045, 0.743, 24.003], [7.96, 2.491, 25.107], [4.924, 9.941, 15.303], [7.96, 5.992, 25.109], [2.708, 5.987, 25.112], [0.044, 7.742, 24.003], [3.852, 7.739, 25.534], [2.136, 4.112, 16.727], [3.857, 4.237, 25.536], [1.26, 2.691, 17.754], [5.293, 7.739, 24.006], [0.145, 4.466, 21.836], [4.182, 5.989, 23.724], [2.178, 1.421, 18.892], [1.411, 7.739, 25.479], [0.048, 4.242, 24.007], [1.284, 5.848, 16.96], [1.259, 9.551, 21.237], [9.104, 0.739, 25.528], [9.431, 9.493, 23.711], [4.988, 3.808, 21.761], [3.852, 0.734, 25.53], [1.462, 2.499, 23.523], [5.964, 0.925, 16.891], [6.13, 5.844, 19.712], [10.365, 0.406, 21.934], [4.633, 9.482, 21.123], [5.298, 4.241, 24.011], [3.42, 0.842, 17.357], [3.252, 2.275, 21.649], [9.133, 5.103, 18.75], [4.184, 2.492, 23.723], [1.458, 9.49, 23.52], [9.107, 4.24, 25.53], [5.293, 0.739, 24.004], [0.375, 7.818, 21.924], [10.046, 6.542, 17.509], [1.415, 4.242, 25.485], [8.179, 7.668, 21.668], [9.432, 5.992, 23.72], [8.638, 2.934, 16.944], [4.626, 9.561, 11.781], [4.0, 6.562, 18.657], [3.787, 2.408, 19.765], [7.942, 3.77, 18.398], [8.312, 0.074, 17.816], [9.263, 9.42, 19.977], [5.408, 7.737, 21.907], [5.705, 6.789, 15.524], [7.096, 2.385, 14.978], [0.419, 1.269, 11.908], [3.314, 8.647, 16.975], [9.271, 8.542, 14.346], [5.946, 6.686, 17.587], [10.396, 7.684, 13.416], [3.632, 4.949, 13.509], [8.221, 7.584, 18.138], [7.825, 9.279, 18.783], [9.889, 2.502, 21.257], [7.218, 5.021, 14.187], [6.209, 0.45, 13.285], [9.217, 5.388, 16.033], [4.557, 9.969, 17.12], [7.825, 10.039, 15.347], [6.524, 0.659, 15.144], [8.32, 3.969, 15.261], [6.291, 3.277, 19.321], [6.712, 9.654, 20.315], [6.097, 8.936, 17.754]]}, "structure_after_r2SCAN": {"cell_angstrom": [10.5, 10.5, 31.0], "elements": "O O Si O O Si O Si Si O O O Si O O O O O O O O O O Si O O O O O Si Si O Si Si O O O O Si O O O O Si Si O Si Si Si O O Si Si O Si O O O Si O O O Si O Si O O Si O O O Si O O Hf O O O Hf O Hf O O O O O O Hf O O Hf O O O O O Hf O Hf O Hf O Hf O Hf Hf O Hf Hf Hf O Hf O O Hf O O Hf O Hf O Hf O O O O O O O O Hf Hf O Hf O O O O Hf O Hf O O O O O O O W O O O O O O O W Lu O O O W Lu O O O W O W W O O O", "tags": "10111001000001111011110001100110010111100010001010000010110100100001101012122121121112211211112112221122221222212121212211221221111211122221121211111111111111111111111111111", "positions_angstrom": [[7.581, 7.651, 13.991], [4.267, 9.809, 9.072], [1.997, 1.127, 12.027], [9.297, 3.357, 14.271], [2.657, 2.41, 12.759], [1.011, 0.326, 7.025], [6.202, 9.382, 7.151], [6.001, 10.252, 11.738], [4.406, 6.244, 7.493], [1.91, 1.123, 5.923], [3.037, 5.492, 7.884], [6.726, 3.792, 5.464], [10.164, 8.204, 6.912], [1.099, 6.449, 10.248], [7.1, 9.037, 11.652], [2.338, 10.243, 12.844], [8.295, 1.8, 11.877], [7.624, 4.59, 7.882], [2.351, 8.926, 10.595], [2.368, 0.428, 21.369], [9.278, 10.275, 13.408], [2.636, 0.984, 10.524], [8.337, 10.475, 8.142], [10.288, 6.881, 9.453], [7.386, 8.302, 9.19], [1.92, 4.006, 9.633], [9.23, 9.982, 10.772], [5.408, 3.419, 7.745], [9.9, 5.67, 8.447], [3.081, 9.02, 12.062], [6.326, 6.562, 14.07], [10.489, 1.35, 7.73], [3.357, 1.663, 6.45], [1.963, 5.192, 10.732], [8.288, 2.269, 6.81], [1.378, 4.601, 12.126], [3.486, 5.728, 11.0], [1.66, 3.829, 14.738], [8.253, 8.659, 10.556], [9.252, 4.658, 5.96], [2.946, 2.609, 7.731], [0.332, 9.541, 6.299], [3.1, 7.592, 12.81], [2.288, 4.052, 8.059], [7.985, 3.82, 6.492], [8.599, 2.178, 9.446], [7.388, 2.155, 10.536], [4.647, 9.438, 7.531], [2.765, 10.148, 9.6], [0.233, 6.815, 6.277], [1.908, 10.267, 8.249], [6.268, 4.406, 8.735], [8.918, 1.454, 8.048], [4.84, 5.424, 6.127], [2.298, 3.916, 13.286], [10.433, 8.205, 8.526], [9.592, 8.321, 16.04], [6.575, 3.565, 10.146], [7.622, 9.087, 7.805], [9.19, 7.322, 10.611], [4.16, 0.255, 6.678], [5.475, 5.844, 8.702], [9.421, 0.597, 11.977], [4.175, 7.852, 7.284], [10.364, 5.351, 6.915], [8.543, 8.26, 6.752], [1.026, 4.237, 7.058], [3.933, 6.213, 12.492], [5.504, 6.556, 12.669], [4.233, 2.712, 5.534], [6.309, 0.901, 10.584], [5.255, 3.833, 6.149], [6.406, 4.928, 17.09], [6.129, 0.941, 25.29], [6.19, 2.791, 21.086], [6.132, 4.44, 25.3], [0.877, 0.939, 25.291], [7.475, 1.329, 21.635], [2.173, 9.681, 24.922], [7.966, 2.698, 19.562], [6.447, 6.401, 21.301], [8.899, 2.689, 23.531], [4.666, 1.166, 21.667], [3.688, 9.836, 18.982], [3.417, 4.41, 17.498], [8.57, 7.941, 25.343], [6.177, 6.187, 23.339], [2.171, 8.172, 18.602], [2.264, 5.108, 20.554], [6.174, 9.69, 23.333], [0.712, 6.195, 21.093], [0.989, 10.156, 19.016], [7.195, 4.474, 21.441], [0.885, 2.354, 20.427], [6.178, 2.697, 23.337], [0.376, 7.14, 19.188], [3.923, 4.777, 19.39], [0.925, 6.185, 23.339], [2.176, 2.684, 24.925], [6.129, 7.942, 25.292], [7.846, 9.875, 21.591], [2.332, 8.394, 20.664], [7.425, 9.687, 24.917], [3.645, 9.683, 23.531], [-0.489, 0.938, 23.817], [7.426, 2.687, 24.921], [4.553, 10.136, 15.121], [7.426, 6.188, 24.924], [2.174, 6.182, 24.926], [-0.489, 7.938, 23.818], [3.319, 7.935, 25.349], [1.707, 4.379, 16.604], [3.324, 4.433, 25.351], [0.794, 2.955, 17.592], [4.76, 7.935, 23.821], [-0.383, 4.648, 21.668], [3.648, 6.185, 23.538], [1.667, 1.612, 18.676], [0.877, 7.934, 25.294], [-0.486, 4.438, 23.821], [0.932, 6.154, 16.895], [0.718, 9.731, 21.0], [8.57, 0.935, 25.342], [8.897, 9.689, 23.526], [4.453, 3.988, 21.562], [3.318, 0.93, 25.344], [0.928, 2.694, 23.338], [5.556, 1.044, 16.778], [5.662, 6.02, 19.513], [9.864, 0.59, 21.748], [4.103, 9.679, 20.916], [4.765, 4.437, 23.825], [2.914, 1.016, 17.116], [2.72, 2.463, 21.445], [8.644, 5.257, 18.721], [3.65, 2.687, 23.538], [0.924, 9.686, 23.335], [8.573, 4.436, 25.345], [4.759, 0.935, 23.819], [-0.131, 8.009, 21.75], [9.616, 6.694, 17.475], [0.881, 4.437, 25.299], [7.663, 7.836, 21.516], [8.898, 6.188, 23.535], [8.178, 3.061, 16.974], [4.588, 9.512, 11.72], [3.5, 6.77, 18.551], [3.251, 2.582, 19.566], [7.388, 4.0, 18.321], [7.902, 0.234, 17.694], [8.784, 9.558, 19.844], [4.874, 7.932, 21.715], [5.456, 6.922, 15.331], [6.782, 2.476, 14.905], [0.385, 1.262, 11.918], [2.956, 8.789, 16.748], [9.083, 8.633, 14.334], [5.426, 6.883, 17.416], [10.231, 7.737, 13.476], [3.581, 4.937, 13.443], [7.772, 7.741, 17.974], [7.357, 9.433, 18.624], [9.373, 2.678, 21.104], [7.067, 5.098, 14.118], [6.047, 0.54, 13.16], [8.942, 5.402, 16.033], [4.114, 10.19, 16.96], [7.484, 10.115, 15.254], [6.194, 0.74, 15.029], [8.059, 3.987, 15.227], [5.697, 3.479, 19.166], [6.223, 9.847, 20.139], [5.644, 9.084, 17.623]]}, "run_times": ["melt and quench of 2 cells with the learned potential PET-MAD, 64 runs (173 atoms): 2,756 to 6,761 s each on 4 vCPUs (AMD EPYC, Intel Xeon).", "r²SCAN relaxation, 127 runs (173 atoms): 136 to 1,190 s each on 16 vCPUs (AMD EPYC, Intel Xeon).", "HSE06 single point, 4 runs (173 atoms): 491 to 932 s each on 16 vCPUs (AMD EPYC, Intel Xeon)."]}